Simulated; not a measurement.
{"formula": "MgMnGe", "space_group": "Pnma", "property": "magnetocrystalline anisotropy and orbital moments", "method": {"name": "r²SCAN with spin–orbit coupling, in the projected form, by second variation, summed by tetrahedra, without the spins' canting", "program": "dft", "known_error": "On 20 ferromagnetic metals in our tests, given their measured structures and orders, it had the measured easy direction for 16 and the anisotropy constant within a factor of two for 10, but another order can reverse its sign. r²SCAN has no unique form for spins that can tilt. On 60 random magnets with small cells, in the DFT code but with smearing, older PAW data and coarser k-meshes, the spin–orbit part in its multicollinear form, which we trust less, differed from the projected form's by a median of 21%, and had the other sign for 6."}, "notes": ["In the calculated order, spins are opposed in all of the Mn–Mn pairs at 2.89 Å and in none at 4.08 Å. The real crystal's pattern can be another.", "The anisotropy is for 0 K, and includes the dipolar energy. We haven't tested the orbital moments against measurements.", "The remaining notes are on the crystal's structure and ground state.", "r²SCAN can give a metal moments that are too large, or that the real one lacks, and can choose the wrong order.", "r²SCAN's large moments on Mn made several metals' volumes over 5% too large in our tests."], "caution": "The crystal's structure or ground state is in some doubt; see the notes after the results.", "values": {"anisotropy_constant_MJ_per_m3": 0.12, "anisotropy_energy_meV_per_magnetic_atom": 0.04, "easy_axis": "c", "hard_axis": "b", "direction_is_clear_of_the_k_point_error": true, "orbital_moments_μB": {"spins along c": {"Mn": 0.015}, "spins along a": {"Mn": 0.015}}}, "structure": {"cell": {"a": 6.791, "b": 4.081, "c": 7.572}, "sites": [["Mg", "4c", 0.0255, 0.25, 0.176], ["Mn", "4c", 0.1356, 0.25, 0.5595], ["Ge", "4c", 0.2648, 0.25, 0.8758]], "relaxed_in": "r²SCAN", "starting_structure": "a guess, made by putting other elements into another crystal's structure, and relaxing or resizing it with learned potentials"}, "ground_state": {"method": "r²SCAN", "program": "dft", "energy_above_hull_meV_per_atom": 36, "magnetic_order": "antiferromagnetic"}, "notes_on_the_results": {"notes": ["Spin–orbit coupling is added to the collinear state by second variation. In r²SCAN the spin moments within atomic spheres are Mn ±3.72 μB.", "The easiest direction is c. Spins along a cost 0.0397 meV per magnetic atom more, and along b, the hardest, 0.0726. The barrier between the first two is K = 0.121 MJ/m³, to within about 0.016 from the k-points and how they are summed.", "In meV per magnetic atom, the energy along a less that along c is made of +0.0312 from spin–orbit coupling in second variation with smearing, −0.0024 from removing the smearing and +0.0109 from the dipolar fields between the atoms (without a sample's shape). Half the change in each element's spin–orbit energy is Mg +0.0012, Mn +0.0478, Ge −0.0184. That splits what two elements cause together equally between them, and would add up to the first part if second order were exact.", "Orbital moments are means over a site's atoms, projected on orthogonalised (Löwdin) atomic orbitals, in second variation, and positive where parallel to the atom's spin.", "The dipolar part is summed over the spin density of the run without spin–orbit coupling. It leaves out each atom's field on itself, taking an atom to be all the points that lie nearest to it. With touching spheres as the atoms, it would be +0.0086 meV per magnetic atom, in place of +0.0109.", "In its projected form, r²SCAN sees the spin density only along the direction that is being tested, so a tilt of the spins away from that direction has no exchange field. Symmetry lets the spins cant when they lie along some of these directions. The projected form leaves out the energy of that canting, which can exceed the whole anisotropy, and reverse its sign.", "The finest k-mesh has 2,000 points. The directions' energies are summed on it by tetrahedra, which have no smearing but converge more slowly with the k-mesh. The density, the spin and orbital moments and the elements' shares have a Gaussian smearing of 0.1 eV. The PAW data and the cutoff, of 528 eV, are the defaults of the DFT code.", "The remaining notes are on the crystal's structure and ground state.", "The crystal lies 36 meV per atom above another structure of this formula, a measured one (COD 1539680) in space group P4/nmm."]}, "run_times": {"this_property": ["r²SCAN single point (12 atoms, 250 k-points, spin-polarised): 24 s on 8 vCPUs (Intel Xeon).", "NumPy and SciPy, dipolar sum over the spin density: 4 s on 8 vCPUs (Intel Xeon).", "r²SCAN single point with force-theorem magnetic anisotropy, continued from the converged state (12 atoms, 250 k-points, 2,000-point k-mesh for the non-self-consistent bands, spin-polarised): 4.6 min on 8 vCPUs (Intel Xeon).", "Together these used 40 vCPU-minutes."]}}